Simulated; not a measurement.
{"formula": "Ti5Zn2Sn", "space_group": "I4/mmm", "property": "a calculation that gave no result", "of": {"calculation": "magnetocrystalline anisotropy", "settings": {"functional": "r2SCAN", "self-consistent": false}}, "method": {"name": "magnetocrystalline anisotropy, for the crystal as relaxed in r²SCAN", "program": "dft"}, "notes": ["The remaining notes are on the crystal's structure and ground state.", "r²SCAN can give a metal moments that are too large, or that the real one lacks, and can choose the wrong order."], "caution": "The crystal's structure or ground state is in some doubt; see the notes after the results.", "structure": {"cell": {"a": 4.043, "c": 16.431}, "sites": [["Ti", "2a", 0, 0, 0], ["Ti", "8g", 0, 0.5, 0.1342], ["Zn", "4e", 0, 0, 0.2498], ["Sn", "2b", 0, 0, 0.5]], "relaxed_in": "r²SCAN", "starting_structure": "a calculated one from the Alexandria database"}, "ground_state": {"method": "r²SCAN", "program": "dft", "energy_above_hull_meV_per_atom": 25, "magnetic_order": "ferrimagnetic", "kind_of_order_is_decided_in_this_method": false}, "notes_on_the_results": {"notes": ["The anisotropy is not settled, since the spins' response to spin–orbit coupling could not be solved.", "The remaining notes are on the crystal's structure and ground state.", "The magnetic order is undecided, since the lowest states are too close to rank with confidence."]}, "run_times": {"this_calculation": ["r²SCAN single point with force-theorem magnetic anisotropy, stopped by an error (8 atoms, 486 k-points, spin-polarised): 32 s on 16 vCPUs (AMD EPYC)."]}}